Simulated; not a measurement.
{"formula": "Sr2Ca2BiSbO", "space_group": "I4mm", "property": "spin–orbit splittings at the band edges", "method": {"name": "r²SCAN with spin–orbit coupling", "program": "dft", "known_error": "In our tests on 11 semiconductors with no atom heavier than tellurium, r²SCAN's split-off energies were typically 5% under the measured ones (in Carrier and Wei, arXiv:cond-mat/0403409), while its gaps are usually too narrow, and its spin splittings have had only one test against measurement (Sakano et al., arXiv:1205.3005)."}, "notes": ["The bands, and so the gap, were made self-consistent with spin–orbit coupling, with no atom moved.", "Coordinates of k are in the reciprocal axes of the conventional cell.", "The remaining notes are on the crystal's structure and ground state.", "Without spin–orbit coupling, the gap in r²SCAN+rVV10 of a compound of Pb, Bi or Po can be far wider than the real one, as it is in PbTe and Bi₂Te₃.", "With spin–orbit coupling a gap in r²SCAN+rVV10 is usually too narrow, so it needn't be nearer the real one than the gap without."], "caution": "Some of these results are doubtful; see the notes after them.", "structure": {"cell": {"a": 4.792, "c": 16.982}, "sites": [["Sr", "2a", 0, 0, 0], ["Sr", "2a", 0, 0, 0.3298], ["Ca", "4b", 0, 0.5, 0.1621], ["Bi", "2a", 0, 0, 0.798], ["Sb", "2a", 0, 0, 0.5299], ["O", "2a", 0, 0, 0.1606]], "relaxed_in": "r²SCAN+rVV10", "starting_structure": "a calculated one from the Open Quantum Materials Database"}, "values": {"r²SCAN_gap_without_the_coupling_eV": 1.14, "r²SCAN_gap_with_the_coupling_eV": 0.72, "valence_top_at": "Γ", "conduction_bottom_at": "zone-boundary point k = (0, 0, 1)", "valence_spin_splitting_meV": 0, "valence_spin_splitting_coefficient_α_eV_Å": "under 0.05", "conduction_spin_splitting_meV": 0, "conduction_spin_splitting_coefficient_α_eV_Å": "under 0.05"}, "ground_state": {"method": "r²SCAN+rVV10", "program": "dft", "energy_above_hull_meV_per_atom": 1, "magnetic_order": "none"}, "notes_on_the_results": {"notes": ["In so narrow a gap the coupling may have inverted the bands, which this calculation doesn't check.", "Without the coupling, the valence edge at Γ has three levels within 137 meV. With it, the second pair of levels there lies 157 meV lower than the first, and the third 840 meV lower. The closest fit to one threefold level has a split-off energy of 753 meV. That doesn't count as a value, since without the coupling another level lies 602 meV lower, and the coupling here may be strong enough to mingle the two.", "Without the coupling, the conduction edge isn't a threefold level that lies clear of the other bands, so it gets no split-off energy.", "Spins at the valence edge: the band's two branches lie within 1 meV of each other. Near Γ they have no splitting that is linear in k, or one with a coefficient under 0.05 eV Å. The fit gives about 0.010, which is too small to be resolved here.", "Spins at the conduction edge: the band's two branches lie within 1 meV of each other. Near the zone-boundary point k = (0, 0, 1) they have no splitting that is linear in k, or one with a coefficient under 0.05 eV Å. The fit gives about 0.016, which is too small to be resolved here."]}, "run_times": {"this_property": ["r²SCAN single point, 2 runs (7 atoms): 8 s (75 k-points) and 14 s (243 k-points) on 4 vCPUs (AMD EPYC).", "r²SCAN single point with band energies, 2 runs (7 atoms, 75 k-points): 10 s (bands at 6 k-points) and 20 s (bands at 39 k-points) on 4 vCPUs (AMD EPYC).", "r²SCAN+SOC single point with band energies (7 atoms, 75 k-points, with a search for the band edges over many further k-points): 22 s on 16 vCPUs (AMD EPYC).", "Together these used 9.3 vCPU-minutes."]}}